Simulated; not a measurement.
{"formula": "Mg4MnTe5", "space_group": "I-4", "property": "magnetic ordering temperature, exchange couplings and magnons", "method": {"name": "r²SCAN+rVV10 fit to collinear orders' energies, with a classical Monte Carlo", "program": "The DFT code and UppASD 6.0.2", "known_error": "On insulators in our tests, it came within a quarter of the measured ordering temperature for 8 of 17, and was mostly too high."}, "notes": ["The couplings are from the energies of collinear orders, with the relaxed crystal held. 10 runs were made, in cells of up to 40 atoms. The k-meshes have 8 to 18 points.", "The magnons are from linear spin-wave theory without anisotropy.", "The Curie–Weiss temperature is much rougher than an ordering temperature, and can have the wrong sign where couplings compete.", "A coupling's neighbours are the number of such pairs that an atom of its first site has, on average.", "With the same couplings, quantum spins S would have mean-field and Curie–Weiss temperatures (S + 1)/S times as large as these classical ones.", "For Cr, Mn, Fe and Ni, r²SCAN's couplings are about 1.2 to 2.2 times too strong (judging by Alaei et al., arXiv:2504.15764). Classical spins order too low, which partly hides that in the temperature.", "The values leave out spin–orbit coupling.", "The remaining notes are on the crystal's structure and ground state.", "Without a U, the gap in r²SCAN+rVV10 of a compound with moments on an open d shell can be several times too narrow.", "With spin–orbit coupling a gap in r²SCAN+rVV10 is usually too narrow, so it needn't be nearer the real one than the gap without.", "r²SCAN+rVV10 can choose the wrong magnetic order, or give one to a crystal that really has none."], "caution": "Some of these results are doubtful; see the notes after them.", "values": {"neel_temperature_K": 3.1, "mean_field_temperature_K": 4.1, "curie_weiss_temperature_K": -4.1, "model_keeps_the_order": true, "magnon_bandwidth_meV": 0.42, "fastest_magnon_speed_km_per_s": 0.32, "slowest_magnon_speed_km_per_s": 0.2, "mean_spins_with_what_they_induce_μB": {"Mn": 5.0}, "chief_couplings": [{"pair": "Mn–Mn", "distance_Å": 7.85, "neighbours": 8, "spins": "opposed", "J_meV": -0.13}]}, "structure": {"cell": {"a": 10.139, "c": 6.414}, "sites": [["Mg", "8g", 0.1003, 0.299, 0.4995], ["Mn", "2a", 0, 0, 0], ["Te", "2c", 0, 0.5, 0.25], ["Te", "8g", 0.0981, 0.8026, 0.7545]], "relaxed_in": "r²SCAN+rVV10", "starting_structure": "a calculated one, made by putting other elements into a structure from the Materials Project or the Crystallography Open Database and relaxing it with the learned potential PET-OMat"}, "ground_state": {"method": "r²SCAN+rVV10", "program": "dft", "energy_above_hull_meV_per_atom": 11, "magnetic_order": "antiferromagnetic"}, "notes_on_the_results": {"notes": ["They are fitted to E = −Σ J e·e over pairs of unit vectors, so a positive J favours parallel spins. There are 2 couplings, out to 7.9 Å, which take in those of longer bonds. Of the couplings, 1 is too small to tell from none, and taken as none. The fit misses the energies by 0.05 meV per spin, where those energies span 1.1 meV per spin. So large a misfit could hide weak couplings that matter, so the results are rough.", "All of one atom's couplings add up to: Mn +1.05 meV. In such a sum each counts as positive where it favours this order. In the model, parallel spins lie 1.0 meV per spin above this order, with the structure held.", "In the model this order is stable against every small turn, so no spiral, canting or other order lies lower.", "The remaining notes are on the crystal's structure and ground state.", "The ground state's band edges weren't searched for again with spin–orbit coupling, so its gap with that may be too wide."]}, "run_times": {"this_property": ["r²SCAN+rVV10 single point, 2 runs (20 atoms, 16 k-points, spin-polarised): 25 to 41 s each on 4 vCPUs (AMD EPYC).", "r²SCAN+rVV10 single point, 8 runs (spin-polarised): from 13 s (20 atoms, 16 k-points) to 28 s (40 atoms, 10 k-points) on 16 vCPUs (AMD EPYC), summing to 2.8 min.", "UppASD, classical Heisenberg Monte Carlo temperature scan with the model's ground state and spin waves (2 spins and 8 couplings per cell, supercells of some thousands of spins): 20 s on 16 vCPUs (AMD EPYC).", "Together these used 55 vCPU-minutes."]}}